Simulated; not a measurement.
{"formula": "TiSi", "space_group": "Pnma", "property": "phonon spectrum", "method": {"name": "harmonic phonons by finite displacements in r²SCAN", "program": "The DFT code for the forces and phonopy 4.13 for the interpolation, with our own scripts for the force constants and sums", "known_error": "In our tests on crystals that r²SCAN makes metals without moments, the entropy at 298 K was typically 2% from the measured one and at worst 13% too low (13 crystals), the highest optical frequency at Γ, without any longitudinal shift, typically 4% and at worst 14% (14), and the zone's boundary wasn't tested."}, "notes": ["The force constants are from frozen waves at 8 distinct wavevectors, on a superlattice that is at least 7 Å across.", "The electrons are smeared by 0.15 eV, which weakens any anomaly that comes from the Fermi surface.", "On a superlattice under 10 Å across the displacements may be off by 5% or more, since it has few of the long waves on which they rest.", "The sums over the modes are given whether or not the crystal survives to each temperature, and leave out anharmonicity, thermal expansion and the electrons' part.", "The k-points can move a metal's low modes far: in our tests a denser mesh raised one by half in one metal, and made a large imaginary one real in another.", "An instability that the Fermi surface causes between the calculated wavevectors could be missed, as could a weak one to a uniform strain.", "The Debye temperature is that of a Debye spectrum with the same mean frequency, and can lie far from the usual one, which rests on the sound waves.", "The dispersion's lines are in the reciprocal axes of the conventional cell, and run from Γ up to the wave that doubles the primitive cell. A point with * is interpolated, which is least sure for the lowest branches, and can make a real mode imaginary. On a superlattice under 10 Å across, a low mode with * can be off by half or more, as one was in our test of HfVGe.", "Wavevectors q are in the reciprocal axes of the conventional cell."], "caution": "Some of these results are doubtful; see the notes after them.", "values": {"has_imaginary_modes": false, "highest_frequency_cm-1": 466, "optical_frequencies_at_gamma_cm-1": [174, 188, 198, 216, 245, 247, 258, 258, 271, 300, 338, 346, 347, 352, 378, 379, 401, 418, 420, 443, 464], "frequencies_at_zone_boundary_cm-1": {"q = (1/2, 0, 0)": [115, 115, 147, 147, 167, 167, 226, 226, 227, 227, 243, 243, 351, 351, 353, 353, 357, 357, 393, 393, 423, 423, 457, 457], "q = (1/2, 0, 1/2)": [145, 145, 181, 181, 206, 206, 212, 212, 259, 259, 267, 267, 314, 314, 353, 353, 360, 360, 382, 382, 418, 418, 458, 458], "q = (0, 0, 1/2)": [147, 147, 153, 153, 207, 207, 246, 246, 249, 249, 264, 264, 322, 322, 342, 342, 343, 343, 385, 385, 419, 419, 461, 461], "q = (0, 1/2, 1/2)": [163, 163, 209, 209, 225, 225, 235, 235, 260, 260, 277, 277, 315, 315, 329, 329, 335, 335, 391, 391, 449, 449, 458, 458], "q = (0, 1/2, 0)": [168, 168, 183, 183, 204, 204, 241, 241, 257, 257, 265, 265, 313, 313, 337, 337, 348, 348, 391, 391, 451, 451, 459, 459], "q = (1/2, 1/2, 0)": [184, 184, 184, 184, 208, 208, 208, 208, 266, 266, 266, 266, 334, 334, 334, 334, 367, 367, 367, 367, 457, 457, 457, 457], "q = (1/2, 1/2, 1/2)": [200, 200, 200, 200, 225, 225, 225, 225, 263, 263, 263, 263, 323, 323, 323, 323, 366, 366, 366, 366, 454, 454, 454, 454]}, "dispersion_cm-1": {"(ζ, 0, 0)": {"ζ = 0": [0, 0, 0, 174, 188, 198, 216, 245, 247, 258, 259, 271, 300, 338, 346, 347, 352, 378, 379, 401, 418, 420, 443, 464], "ζ = 1/8*": [31, 38, 48, 168, 192, 201, 214, 233, 247, 254, 256, 270, 308, 340, 347, 348, 353, 376, 380, 401, 419, 421, 444, 464], "ζ = 1/4*": [60, 76, 93, 156, 200, 205, 208, 208, 243, 247, 251, 261, 324, 345, 349, 351, 355, 372, 384, 400, 421, 422, 448, 463], "ζ = 3/8*": [89, 112, 132, 140, 179, 190, 211, 217, 236, 243, 244, 246, 340, 350, 351, 354, 357, 364, 388, 397, 422, 423, 453, 461], "ζ = 1/2": [115, 115, 147, 147, 167, 167, 226, 226, 227, 227, 243, 243, 351, 351, 353, 353, 357, 357, 393, 393, 423, 423, 457, 457]}, "(0, ζ, 0)": {"ζ = 0": [0, 0, 0, 174, 188, 198, 216, 245, 247, 258, 259, 271, 300, 338, 346, 347, 352, 378, 379, 401, 418, 420, 443, 464], "ζ = 1/8*": [57, 68, 94, 174, 195, 207, 210, 231, 233, 261, 261, 263, 321, 338, 344, 347, 355, 367, 379, 396, 422, 425, 449, 465], "ζ = 1/4*": [109, 131, 174, 189, 190, 205, 211, 212, 232, 254, 258, 273, 330, 338, 339, 344, 345, 371, 383, 384, 429, 435, 460, 463], "ζ = 3/8*": [148, 177, 180, 184, 192, 210, 221, 242, 244, 250, 250, 287, 309, 326, 328, 342, 352, 362, 385, 390, 443, 444, 459, 465], "ζ = 1/2": [168, 168, 183, 183, 204, 204, 241, 241, 257, 257, 265, 265, 313, 313, 337, 337, 348, 348, 391, 391, 451, 451, 459, 459]}, "(0, 0, ζ)": {"ζ = 0": [0, 0, 0, 174, 188, 198, 216, 245, 247, 258, 259, 271, 300, 338, 346, 347, 352, 378, 379, 401, 418, 420, 443, 464], "ζ = 1/8*": [40, 42, 72, 182, 191, 195, 219, 243, 245, 247, 266, 272, 303, 338, 343, 346, 354, 375, 376, 399, 419, 421, 445, 465], "ζ = 1/4*": [80, 81, 136, 187, 199, 199, 224, 227, 245, 247, 269, 272, 313, 335, 338, 345, 353, 368, 374, 394, 419, 421, 450, 465], "ζ = 3/8*": [117, 118, 171, 171, 203, 209, 222, 243, 246, 246, 267, 271, 323, 327, 335, 344, 345, 356, 380, 389, 418, 420, 456, 464], "ζ = 1/2": [147, 147, 153, 153, 207, 207, 246, 246, 249, 249, 264, 264, 322, 322, 342, 342, 343, 343, 385, 385, 419, 419, 461, 461]}}, "density_of_states": {"bin_width_cm-1": 25, "percent_of_modes": [0, 0, 0, 1, 1, 2, 6, 7, 11, 8, 12, 1, 5, 12, 8, 7, 3, 5, 9]}, "mean_frequency_cm-1": 297, "mean_frequency_by_element_cm-1": {"Ti": 250, "Si": 344}, "debye_temperature_of_the_mean_frequency_K": 570, "widest_gap_cm-1": 17, "branch_groups": [{"branches": 12, "range_cm-1": [0, 286], "kinetic_energy_percent": {"Ti": 78, "Si": 22}}, {"branches": 8, "range_cm-1": [300, 401], "kinetic_energy_percent": {"Si": 71, "Ti": 29}}, {"branches": 4, "range_cm-1": [418, 466], "kinetic_energy_percent": {"Si": 91}}], "zero_point_energy_meV_per_atom": 55.3, "vibrational_free_energy_meV_per_atom": {"50 K": 55, "100 K": 54, "200 K": 46, "298 K": 30, "600 K": -59, "1000 K": -233}, "vibrational_entropy_J_per_K_mol_atoms": {"50 K": 0.4, "100 K": 3.3, "200 K": 12.1, "298 K": 19.7, "600 K": 35.5, "1000 K": 47.9}, "isochoric_heat_capacity_J_per_K_mol_atoms": {"50 K": 1.5, "100 K": 7.8, "200 K": 17.2, "298 K": 20.8, "600 K": 23.8, "1000 K": 24.5}, "isochoric_specific_heat_at_298_K_J_per_g_K": 0.549, "mean_on_site_force_constant_N_per_m": {"Ti": 192, "Si": 211}, "rms_displacement_along_one_axis_at_298_K_Å": {"Ti": 0.061, "Si": 0.062}, "rms_displacement_along_one_axis_at_0_K_Å": {"Ti": 0.04, "Si": 0.044}, "rms_displacement_by_axis_at_298_K_Å": {"Ti": {"a": 0.061, "b": 0.062, "c": 0.059}, "Si": {"a": 0.066, "b": 0.058, "c": 0.063}}}, "measured": ["Measured: heat capacity 45.4 J/(mol K) (298 K).", "Measured: standard entropy 49 J/(mol K) (orthorhombic, 298 K).", "Measured: standard entropy 48.953 J/(mol K) (298 K)."], "structure": {"cell": {"a": 6.513, "b": 3.628, "c": 4.99}, "sites": [["Ti", "4c", 0.1759, 0.25, 0.1282], ["Si", "4c", 0.044, 0.25, 0.6449]], "relaxed_in": "r²SCAN", "starting_structure": "a calculated one from the Materials Project"}, "ground_state": {"method": "r²SCAN", "program": "dft", "energy_above_hull_meV_per_atom": 0, "magnetic_order": "none"}, "notes_on_the_results": {"notes": ["The zone's boundary is listed only where a wave doubles the cell. The softest mode there has 61% of its kinetic energy on Ti and 39% on Si, and moves the atoms mostly along c.", "It's calculated as a metal, without LO–TO splitting, so if the real crystal has a gap, the top of each band of modes may be too low."]}, "run_times": {"this_property": ["r²SCAN single point (8 atoms, 768 k-points): 11 s on 4 vCPUs (AMD EPYC).", "r²SCAN single point, 32 runs: from 13 s (8 atoms, 768 k-points) to 63 s (16 atoms, 384 k-points) on 16 vCPUs, summing to 16 min.", "phonopy, phonon spectrum and thermal properties from given force constants (8 atoms): 2 s on 4 vCPUs (AMD EPYC).", "phonopy, phonon density of states from given force constants (8 atoms): 1 s on 4 vCPUs (AMD EPYC).", "phonopy, phonon dispersion from given force constants (8 atoms): 2 s on 4 vCPUs (AMD EPYC).", "Together these used 4.3 vCPU-hours."]}}